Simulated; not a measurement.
{"formula": "ScNiGa2", "space_group": "Cmcm", "property": "plasma frequency and Fermi velocity", "method": {"name": "r²SCAN", "program": "The DFT code and BoltzTraP2 26.3.1", "known_error": "In our tests on 28 metals, its plasma frequencies missed the measured ones by 13% in the median and were mostly too high, most of all in the magnets Fe and FeSn, at 1.7 and 2.6 times the measured."}, "notes": ["BoltzTraP2 interpolated the bands from 701 irreducible k-points. The sums over the Fermi surface are at 300 K, without spin–orbit coupling. The plasma frequency is Drude's, unscreened. All electrons are taken to have one mean free path λ, which isn't calculated. Correlations that make electrons heavier are left out."], "values": {"plasma_frequency_eV": 4.13, "rms_fermi_velocity_1e5_m_per_s": 5.12, "resistivity_times_mean_free_path_1e-16_ohm_m2": 15.6, "lowest_plasma_frequency_eV": 3.37, "highest_plasma_frequency_eV": 4.9, "resistivity_times_mean_free_path_along_best_axis_1e-16_ohm_m2": 11.1, "resistivity_times_mean_free_path_along_worst_axis_1e-16_ohm_m2": 21.1}, "structure": {"cell": {"a": 4.015, "b": 9.507, "c": 6.41}, "sites": [["Sc", "4c", 0, 0.0755, 0.25], ["Ni", "4c", 0, 0.7931, 0.25], ["Ga", "8f", 0, 0.3621, 0.0506]], "relaxed_in": "r²SCAN", "starting_structure": "a measured one from the Crystallography Open Database"}, "ground_state": {"method": "r²SCAN", "program": "dft", "energy_above_hull_meV_per_atom": 0, "magnetic_order": "none"}, "notes_on_the_results": {"notes": ["The plasma frequency is 4.90 eV along a, 3.97 along b and 3.37 along c, with a root mean square of 4.13.", "The resistivity times λ is 11.1 × 10⁻¹⁶ Ω m² along a, 18.4 along b and 21.1 along c, with a harmonic mean of 15.6."]}, "run_times": {"this_property": ["r²SCAN single point with band energies (8 atoms, 360 k-points, bands at 108 k-points): 12 s on 4 vCPUs (AMD EPYC).", "r²SCAN single point with band energies, 4 runs (8 atoms, 360 k-points): from 10 s (bands at 320 k-points) to 16 s (bands at 701 k-points) on 16 vCPUs, summing to 48 s.", "BoltzTraP2, band interpolation and Boltzmann transport, 3 runs (8 atoms, 6 bands): from 5 s (108 irreducible k-points) to 8 s (701 irreducible k-points) on 4 vCPUs (AMD EPYC), summing to 19 s.", "Together these used 15 vCPU-minutes."]}}